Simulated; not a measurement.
{"formula": "YScPdCu", "space_group": "F-43m", "property": "Bader charges", "method": {"name": "r²SCAN, with Bader's analysis of the density", "program": "our DFT code", "known_error": "In our tests on over 100 crystals, our DFT code's and VASP's mean charges of an element differed by 0.01 e in the median, and by about 0.3 e at most, in perchlorates, where our DFT code's match a calculation with all the electrons."}, "notes": ["A Bader charge is not an oxidation state: in a salt it's usually smaller, and in an alloy it also counts how the atoms share the space.", "Our own script averages the atoms' charges, and gives any maximum of the density on a bond between two like atoms of a non-metal or metalloid to those atoms.", "Electrons between the atoms, as in an electride, count as an atom's unless the density has a maximum there."], "structure": {"cell": {"a": 6.765}, "sites": [["Y", "4a", 0, 0, 0], ["Sc", "4b", 0.5, 0.5, 0.5], ["Pd", "4c", 0.25, 0.25, 0.25], ["Cu", "4d", 0.75, 0.75, 0.75]], "relaxed_in": "r²SCAN", "starting_structure": "a calculated one from the Alexandria database"}, "values": {"mean_charges_e": {"Y": 1.61, "Sc": 1.52, "Pd": -1.88, "Cu": -1.25}, "mean_basin_volumes_Å3": {"Y": 15.2, "Sc": 12.1, "Pd": 27.8, "Cu": 22.3}}, "ground_state": {"method": "r²SCAN", "program": "our DFT code", "energy_above_hull_meV_per_atom": 56, "magnetic_order": "none"}, "run_times": {"this_property": ["Our DFT code, r²SCAN single point with Bader charges (4 atoms, 14×14×14 k-mesh): 17 s on 4 vCPUs (Intel Xeon)."]}}